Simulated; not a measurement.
{"formula": "Sc4Rh2CuIn", "space_group": "R-3m", "property": "optical response and colour of a metal", "method": {"name": "r²SCAN", "program": "dft", "known_error": "In our tests on 21 metals, its reflectance near 633 nm missed the measured one by 4 percentage points in the median, but by 19 to 28 in copper, TiN and AuAl₂, and in an earlier test by 38 in VN."}, "notes": ["The spectrum is that of independent particles, without local fields or spin–orbit coupling. The free electrons' damping isn't calculated, but taken as 0.1 eV. The transitions between bands are smeared by 0.1 eV, and their lifetimes, which would smooth peaks and dips, are left out.", "A reflectance is a flat surface's at normal incidence, and the colour is that of its mirror reflection in daylight. They and ε are means over polarisations. The film is free-standing and has that mean ε, and the sunlight is AM1.5G. The sphere is far smaller than the wavelength, and a value for a range is a mean over photon energy. The dip is the lowest clear local minimum from 390 to 750 nm, and its place is only rough.", "The lowest plasmon is taken as the first energy at which ε₁ rises through zero with an ε₂ under 2, or under 5 if that zero is sharp. The strongest peak of energy loss can lie far higher. Over 8 eV ε₁ often grazes zero, so the plasmon can be many eV wide, and another zero could have counted. Its energy hasn't been tested against measurement."], "structure": {"cell": {"a": 4.669, "c": 22.964}, "sites": [["Sc", "6c", 0, 0, 0.118], ["Sc", "6c", 0, 0, 0.3695], ["Rh", "6c", 0, 0, 0.249], ["Cu", "3a", 0, 0, 0], ["In", "3b", 0, 0, 0.5]], "relaxed_in": "r²SCAN", "starting_structure": "a calculated one from the Alexandria database"}, "values": {"unscreened_plasma_energy_of_free_electrons_eV": 4.16, "least_unscreened_plasma_energy_over_polarisations_eV": 4.06, "polarisation_of_plasmon_and_onset": "none, as they are those of the mean ε", "lowest_plasmon_eV": 13.01, "interband_onset_eV": null, "reflectance_percent": {"450 nm": 35, "550 nm": 30, "633 nm": 37, "650 nm": 40}, "permittivity_at_633_nm": {"ε1": -0.39, "ε2": 6.6}, "dip_in_reflectance": {"wavelength_nm": 560, "reflectance_percent": 30}, "interband_ε2": {"0.5 eV": 87, "0.75 eV": 49, "1 eV": 22, "1.25 eV": 11, "1.5 eV": 7.9, "2 eV": 6.4, "3 eV": 11, "5 eV": 9.2}, "plasmonic_quality_−ε1/ε2_at_633_nm": 0.06, "colour_CIELAB": {"L*": 63, "a*": 4, "b*": -5, "C*": 7}, "sunlight_absorbed_by_an_opaque_piece_percent": 43, "daylight_through_a_10_nm_film_percent": 49, "width_of_hyperbolic_range_eV": 0.0, "absorption_of_a_small_sphere_in_water_um2_per_um3": {"400 to 700 nm": 19, "700 to 1350 nm": 9.4}, "mean_interband_ε2_from_800_to_2500_nm": 30}, "ground_state": {"method": "r²SCAN", "program": "dft", "energy_above_hull_meV_per_atom": 85, "magnetic_order": "none"}, "notes_on_the_results": {"notes": ["The free electrons' plasma energy is 4.16 eV (4.1 across c and 4.3 along c). The mean ε₁ first rises through zero at 1.99 eV, but with an ε₂ of 6.6 that is too damped to count as a plasmon. The lowest zero that is sharp, or has little loss, is the plasmon at 13.01 eV.", "Up to 8 eV, the mean ε₂ of the transitions between bands has a local peak of 14 at 4.4 eV. It is already over 1 at 0.3 eV, the lowest energy that is looked at, so no onset is given. A clear window, in which it stays under 1 just above the plasmon, is looked for only where the plasmon lies under 5 eV.", "At 633 nm, by axis, ε is −0.67 + 6.7i across c and 0.15 + 6.5i along c. Depending on the polarisation, it reflects 38% across c and 35% along c, a contrast of 3 points.", "Between 0.5 and 5 eV, a small sphere of it in water absorbs with its most prominent peak at 1.85 eV, where its cross-section for each volume is 28 μm² per μm³ and ε is −1.6 + 6.6i for the polarisation that absorbs most. By 5 eV that cross-section has risen further, to 57. The sphere's plasmon needs ε₁ near −3.5 and a small ε₂.", "From 4.35 eV to 4.47 eV, ε₁ is negative for one polarisation and positive for another. But to count as hyperbolic it has to be larger in size than ε₂ in both, and no such range is 0.05 eV wide. Within that stretch it comes nearest at 4.42 eV, where ε is 0.86 + 14i across c and −1.0 + 14i along c."]}, "run_times": {"this_property": ["r²SCAN single point with independent-particle optics (8 atoms, 500 k-points, 129 bands, k·p interpolation between the k-points): 73 s on 4 vCPUs (AMD EPYC)."]}}